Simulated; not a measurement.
{"formula": "Ti2Pt2GaBi", "space_group": "I-42d", "property": "surface energy and band edges", "of": {"face": "(1 1 2)", "terminations": ["half a plane of Ti, with Ti at 0.10 Å and Pt at 0.87 Å beneath it as cut", "half a plane of Ti, with GaBi at 1.73 Å beneath it as cut"]}, "method": {"name": "r²SCAN on a slab, with HSE06 for the band edges that are marked so", "program": "dft", "known_error": "In our tests on ten faces, ionisation energies were on average 0.4 eV off in HSE06 and 0.8 in r²SCAN, and up to 1.1 and 1.7 too low (MgO), and seven faces' affinities 0.3 and 0.4 eV off on average, and up to 0.9 and 1.2; the surface energy is untested."}, "notes": ["The band edges given are the crystal's own.", "The surface stress is rough: in our test on one face of a metal, it went from 0.8 to 1.9 N/m with the mesh and the thickness.", "The cut leaves half of one plane on each side, and a face that ends in a whole plane can have very different values.", "The cut breaks 10.7 Ti–Bi (3.08 to 3.16 Å), 7.6 Ti–Ga (2.98 to 3.08 Å), 3.0 Pt–Bi (2.74 Å), 3.0 Pt–Ga (2.60 Å) and 3.0 Ti–Pt (2.54 Å) bonds per nm², besides 6.1 Ti–Pt (2.79 Å) contacts, for the two new faces together.", "The slab's two sides differ, so its energy and stress are their means, and any pair of numbers is in the order of the terminations.", "The slab is bare and stoichiometric. A learned potential (PET-OMat) chose its cut and starting positions, from which r²SCAN relaxed it, with its middle held. A reconstruction may have been missed.", "The remaining notes are on the crystal's structure and ground state.", "In an intermetallic compound, boride, carbide or silicide of a transition metal, the gap in r²SCAN can be too wide as well as too narrow.", "With spin–orbit coupling a gap in r²SCAN is usually too narrow, so it needn't be nearer the real one than the gap without."], "caution": "Some of these results are doubtful; see the notes after them.", "values": {"mean_surface_energy_J_per_m2": 1.59, "ionisation_energy_eV": [3.71, 4.15], "electron_affinity_eV": [2.81, 3.25], "ionisation_energy_hse06_eV": [3.8, 4.32], "electron_affinity_hse06_eV": [2.59, 3.11], "work_function_eV": [3.43, 3.87], "mean_tensile_surface_stress_averaged_over_directions_N_per_m": 0.0, "outer_atoms_move_out_from_slab_middle_A": [{"Ti": -0.33}, {"Ti": -1.06}]}, "structure": {"cell": {"a": 6.167, "c": 12.265}, "sites": [["Ti", "8c", 0, 0, 0.2428], ["Pt", "8d", 0.2298, 0.25, 0.125], ["Ga", "4a", 0, 0, 0], ["Bi", "4b", 0, 0, 0.5]], "relaxed_in": "r²SCAN", "starting_structure": "a calculated one from the Open Quantum Materials Database", "slab": {"atoms": 60, "thickness_A": 17.8, "surface_cell": {"a": 7.53, "b": 8.72, "gamma": 90.0}}}, "ground_state": {"method": "r²SCAN", "program": "dft", "energy_above_hull_meV_per_atom": 0, "magnetic_order": "none"}, "notes_on_the_results": {"notes": ["Relaxing forms new Ti–Ti bonds of 2.54 Å.", "It moves Ti atoms by up to 2.5 Å, so the values are of a face that has rearranged, and may no longer end as it was cut.", "The slab has next to no gap, because its faces have states of their own or charge passes between them. Moments or a larger reconstruction could open a gap and lower the energy.", "HSE06 was run on a mesh that is coarse for a slab with no gap, so its band edges are less sure.", "The values leave out spin–orbit coupling, which takes the crystal's gap from 0.90 to 0.80 eV, and can move both band edges.", "Another cut of this face gives 1.43 J/m², as the mean of its two sides."]}, "run_times": {"this_property": ["The learned potential PET-OMat, first guess at the structure, which DFT may not use (12 atoms): 11 s on 4 vCPUs (AMD EPYC).", "The learned potential PET-OMat, screening and relaxations of candidate slabs, 3 runs (at most 128 atoms): from 42 s (1 face) to 4.4 min (12 faces) on 16 vCPUs (Intel Xeon), summing to 5.8 min.", "r²SCAN single point, 22 runs: from 22 s (36 atoms, 20 k-points, cell with vacuum) to 8.4 min (60 atoms, 56 k-points, cell with vacuum) on 16 vCPUs, summing to 47 min.", "r²SCAN single point, 5 runs: from 57 s (24 atoms, 16 k-points, cell with vacuum) to 3.0 min (24 atoms, 105 k-points) on 4 vCPUs (Intel Xeon), summing to 7.8 min.", "r²SCAN relaxation in a fixed cell, 13 runs (cell with vacuum): from 35 s (24 atoms, 12 k-points, 5 steps) to 4.5 min (72 atoms, 8 k-points, 5 steps) on 16 vCPUs, summing to 23 min.", "HSE06 single point with band energies (12 atoms, 75 k-points, bands at 1 k-point): 27 s on 16 vCPUs (AMD EPYC).", "r²SCAN single point with band energies (12 atoms, 75 k-points, bands at 1 k-point): 19 s on 4 vCPUs (Intel Xeon).", "r²SCAN single point with band energies, 4 runs (cell with vacuum): from 69 s (36 atoms, 81 k-points, bands at 16 k-points) to 5.7 min (60 atoms, 56 k-points, bands at 20 k-points) on 16 vCPUs, summing to 12 min.", "HSE06 single point, 5 runs (cell with vacuum): from 1.9 min to 6.4 min (both of those: 36 atoms, 9 k-points) on 16 vCPUs, summing to 20 min.", "Together these used 29 vCPU-hours.", "These runs were for 5 cuts of its faces together."]}}